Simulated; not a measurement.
{"material": "amorphous SiO₂/largely crystalline HfO₂ with an oxide layer of 50% La and 50% Zr", "family": "dipole layers between amorphous silica and largely crystalline hafnia", "design": {"dopant": "Zr", "codopant": "La", "share": 50}, "added_cations_1e14_per_cm2": {"La": 3.63, "Zr": 3.63}, "method": "Learned potentials made this structure. NEP89 quenched the two films, and PET-MAD relaxed them, and then, with every mass set to 25 u, melted the middle of the stack at 5000 K, held it at 3200 K for 4.5 ps, cooled it to 1400 K in 9 ps and then to 100 K, and relaxed it. r²SCAN at 500 eV (PAW, Γ point, dipole correction) then relaxed it for up to 12 steps, towards 0.12 eV/Å. Atoms tagged 0 stayed where the potentials put them, and those tagged 2 moved as one body. The undoped stacks' and crystalline oxides' values were calculated beforehand in the DFT code, with the same PAW files. A threshold shift is the vacuum step of a blank, which is the same stack with a layer of HfO₂, less this stack's.", "check_against_measurements": "This method missed its check: for six elements, differences between mean shifts were 0.32 V off, where 0.25 was allowed and predicting no change gives 0.44. That supports a large change's direction, and not its size. The other quantities are unchecked. No measured shift was compared for Zr.", "limits": "There is no silicon channel, gate metal or fixed charge, and the layer was put at the interface by hand. The potentials have no explicit long-range electrostatics. PET-MAD's energies favour large dipoles more than r²SCAN's do, so it probably exaggerates differences between layers. The slab's free faces can set its gap. The melt's height is fixed by an assumed volume for each oxide, which the added thickness mostly repeats.", "note": "This is one small glass. Its step scatters from glass to glass by 0.6 to 1.2 V, depending on the layer, so only the mean of many is a prediction. A state's shares are as the DFT code divides it among the atoms, and another division would give other shares.", "zero_of_the_shifts": "The blank only adds HfO₂ to HfO₂, which should shift nothing, yet its vacuum step lies 0.26 ± 0.05 V from that of the stack with no layer, for an unknown cause. So the zero of these shifts is unsure by about that much, and those from the blank were mostly more negative than the measured ones.", "threshold_shift_of_all_cells_V": {"mean": -0.437, "standard_error": 0.067, "cells": 128, "mean_from_the_stack_with_no_layer": -0.173}, "r2SCAN": {"vacuum_step_hafnia_less_silica_eV": -0.833, "slab_gap_eV": 3.939, "highest_filled_state_shares": {"O": 0.94, "Si": 0.0, "Hf": 0.05, "La": 0.0, "Zr": 0.0}, "lowest_empty_state_shares": {"O": 0.33, "Si": 0.01, "Hf": 0.05, "La": 0.17, "Zr": 0.44}, "threshold_shift_V": -0.738, "largest_force_left_eV_per_angstrom": 0.071, "dopants": {"La": {"effective_coordination_number": 5.19, "oxygen_bond_angstrom": 2.434, "share_of_its_oxygens_on_Si": 0.21, "share_of_its_oxygens_on_Hf": 0.74}, "Zr": {"effective_coordination_number": 5.01, "oxygen_bond_angstrom": 2.058, "share_of_its_oxygens_on_Si": 0.33, "share_of_its_oxygens_on_Hf": 0.47}}, "Si_O_Si_bridges": 43, "oxygens_on_one_Si": 10, "O_O_bonds": 0}, "structure_from_the_learned_potentials": {"cell_angstrom": [10.5, 10.5, 29.0], "elements": "O Si Si O O Si Si O O Si O O O O O O Si Si O O O O O Si O O O O O Si O O Si Si Si O O O O O Si O Si O O Si O Si O O O O O O Si Si Si O Si O Si O O O O O Si Si Si O O O O O O O Hf O O Hf Hf O Hf O Hf O O Hf O O O Hf O O Hf O Hf O O Hf O O O O Hf O O O Hf Hf O O O Hf O Hf O Hf O O O Hf O Hf O Hf O O O Hf O O Hf O O Hf O Hf O O O Hf O O O La O O O O O Zr Zr O La O Zr O O O Zr O O La O La", "tags": "0111011010010010000011001111000001011000110100110100011000110100110110001221211212112121121222211112112222122112222121112112211212111221221121221111111111111111111111", "positions_angstrom": [[3.617, 1.126, 7.187], [5.621, 4.022, 16.837], [8.305, 1.279, 11.736], [8.187, 0.796, 10.176], [2.63, 7.328, 5.36], [5.656, 5.737, 12.266], [0.092, 2.759, 10.702], [6.095, 4.151, 5.597], [6.953, 3.318, 16.222], [1.507, 3.139, 5.983], [9.418, 0.23, 5.814], [4.388, 8.702, 10.771], [2.141, 4.634, 5.744], [0.182, 6.115, 5.806], [6.044, 2.773, 9.935], [10.441, 2.784, 5.651], [6.279, 2.517, 5.787], [1.749, 6.162, 6.136], [7.219, 9.412, 6.666], [8.988, 1.961, 7.737], [0.084, 1.479, 9.684], [8.85, 0.24, 12.831], [2.459, 2.173, 5.086], [8.832, 9.543, 6.767], [1.501, 2.502, 11.543], [2.6, 0.013, 11.628], [6.781, 1.684, 12.176], [9.496, 5.275, 13.145], [9.32, 8.074, 6.37], [2.61, 7.685, 8.456], [4.846, 8.746, 6.127], [6.202, 2.205, 7.386], [6.778, 5.261, 6.588], [8.499, 6.28, 12.352], [9.443, 6.507, 6.742], [5.982, 7.788, 18.091], [3.201, 0.541, 14.646], [1.699, 2.822, 7.578], [9.465, 6.393, 8.374], [7.808, 2.2, 5.336], [2.812, 8.953, 11.137], [4.179, 2.18, 11.806], [3.26, 8.761, 5.903], [1.409, 2.391, 20.191], [5.09, 1.649, 5.071], [9.194, 1.832, 6.112], [0.516, 4.138, 17.572], [2.807, 1.58, 11.186], [9.324, 9.931, 8.265], [9.378, 2.528, 11.779], [3.969, 6.852, 8.769], [2.619, 8.9, 7.381], [6.53, 4.688, 8.087], [2.052, 8.434, 9.804], [5.7, 2.694, 11.507], [3.077, 2.262, 8.214], [6.088, 8.315, 7.033], [6.265, 6.781, 6.543], [9.786, 5.721, 9.85], [1.192, 9.195, 15.023], [3.602, 1.123, 5.556], [2.938, 1.512, 9.599], [8.343, 5.433, 6.243], [1.749, 6.509, 7.744], [5.931, 4.152, 12.111], [10.308, 4.14, 9.89], [5.746, 3.326, 8.464], [9.254, 0.902, 8.948], [5.056, 7.57, 9.771], [5.972, 8.356, 8.666], [3.092, 10.142, 5.053], [4.138, 3.494, 8.314], [2.282, 1.274, 17.64], [0.263, 7.908, 21.923], [0.311, 9.659, 23.878], [3.911, 9.624, 20.08], [1.677, 9.657, 22.403], [1.506, 7.782, 18.126], [2.307, 8.19, 12.505], [6.926, 2.65, 22.422], [0.619, 4.449, 19.632], [5.515, 0.905, 21.933], [7.816, 1.405, 16.409], [4.19, 2.255, 20.122], [9.518, 4.401, 23.514], [0.394, 6.516, 10.702], [8.37, 9.655, 23.943], [7.857, 4.597, 19.468], [7.196, 7.721, 15.93], [8.037, 4.4, 22.135], [8.862, 10.332, 15.578], [6.926, 6.151, 22.421], [3.113, 9.655, 23.938], [8.372, 6.154, 23.943], [1.677, 2.656, 22.4], [5.192, 8.493, 14.283], [5.138, 8.084, 19.92], [2.782, 4.287, 18.838], [0.929, 6.137, 14.789], [6.929, 9.652, 22.417], [9.229, 8.662, 18.899], [6.67, 9.679, 20.321], [5.556, 2.65, 23.894], [5.51, 4.4, 21.935], [1.676, 6.157, 22.403], [2.792, 7.907, 22.119], [3.105, 7.126, 15.454], [8.04, 7.902, 22.13], [9.516, 7.903, 23.513], [4.444, 4.4, 19.989], [9.493, 2.369, 15.664], [5.512, 7.896, 21.935], [8.371, 2.65, 23.947], [9.518, 0.904, 23.512], [5.557, 6.149, 23.894], [0.372, 7.823, 19.732], [0.26, 4.406, 21.922], [6.011, 1.021, 19.759], [9.611, 5.971, 19.464], [7.692, 1.095, 18.358], [0.313, 2.656, 23.879], [4.356, 0.752, 16.336], [5.783, 4.216, 18.482], [4.259, 4.404, 23.515], [5.555, 9.653, 23.884], [2.283, 3.231, 17.214], [6.929, 6.125, 20.319], [2.794, 0.905, 22.117], [6.902, 2.772, 20.349], [4.259, 7.903, 23.515], [1.463, 6.156, 20.37], [5.093, 5.422, 16.175], [8.126, 7.368, 17.78], [2.79, 4.409, 22.119], [0.312, 6.154, 23.88], [2.888, 0.786, 19.591], [0.265, 0.91, 21.921], [4.26, 0.903, 23.514], [1.217, 9.842, 20.169], [4.215, 6.342, 20.013], [8.043, 0.903, 22.127], [5.19, 7.513, 16.185], [3.114, 2.656, 23.93], [3.114, 6.158, 23.935], [9.195, 7.717, 12.716], [7.504, 9.074, 14.077], [4.376, 2.933, 16.66], [4.475, 5.899, 13.294], [7.945, 5.364, 17.601], [6.993, 6.394, 12.948], [2.154, 3.665, 15.293], [2.884, 5.294, 14.399], [1.08, 7.627, 16.243], [5.573, 6.427, 10.781], [9.778, 0.974, 19.795], [6.18, 0.588, 15.59], [0.702, 6.626, 12.67], [3.996, 9.241, 16.418], [8.419, 5.869, 10.761], [4.774, 0.648, 18.275], [3.254, 9.097, 14.382], [9.68, 7.079, 16.51], [2.006, 5.2, 12.655], [9.452, 4.731, 15.726], [9.416, 3.283, 19.662], [0.09, 0.774, 14.46]]}, "structure_after_r2SCAN": {"cell_angstrom": [10.5, 10.5, 29.0], "elements": "O Si Si O O Si Si O O Si O O O O O O Si Si O O O O O Si O O O O O Si O O Si Si Si O O O O O Si O Si O O Si O Si O O O O O O Si Si Si O Si O Si O O O O O Si Si Si O O O O O O O Hf O O Hf Hf O Hf O Hf O O Hf O O O Hf O O Hf O Hf O O Hf O O O O Hf O O O Hf Hf O O O Hf O Hf O Hf O O O Hf O Hf O Hf O O O Hf O O Hf O O Hf O Hf O O O Hf O O O La O O O O O Zr Zr O La O Zr O O O Zr O O La O La", "tags": "0111011010010010000011001111000001011000110100110100011000110100110110001221211212112121121222211112112222122112222121112112211212111221221121221111111111111111111111", "positions_angstrom": [[3.617, 1.126, 7.187], [5.722, 4.303, 16.637], [8.353, 1.395, 11.663], [8.168, 0.864, 10.128], [2.63, 7.328, 5.36], [5.735, 5.805, 12.208], [0.14, 2.79, 10.639], [6.095, 4.151, 5.597], [7.059, 3.613, 16.016], [1.507, 3.139, 5.983], [9.418, 0.23, 5.814], [4.427, 8.68, 10.757], [2.141, 4.634, 5.744], [0.182, 6.115, 5.806], [6.06, 2.82, 9.945], [10.441, 2.784, 5.651], [6.279, 2.517, 5.787], [1.749, 6.162, 6.136], [7.219, 9.412, 6.666], [8.988, 1.961, 7.737], [0.107, 1.471, 9.669], [9.035, 0.368, 12.679], [2.459, 2.173, 5.086], [8.832, 9.543, 6.767], [1.505, 2.478, 11.549], [2.724, 0.038, 11.639], [6.839, 1.749, 12.175], [9.584, 5.357, 13.106], [9.32, 8.074, 6.37], [2.61, 7.685, 8.456], [4.846, 8.746, 6.127], [6.202, 2.205, 7.386], [6.778, 5.261, 6.588], [8.574, 6.327, 12.291], [9.443, 6.507, 6.742], [6.082, 8.094, 17.877], [3.256, 0.817, 14.463], [1.699, 2.822, 7.578], [9.465, 6.393, 8.374], [7.808, 2.2, 5.336], [2.863, 8.98, 11.103], [4.215, 2.237, 11.798], [3.26, 8.761, 5.903], [1.53, 2.722, 19.962], [5.09, 1.649, 5.071], [9.194, 1.832, 6.112], [0.658, 4.467, 17.372], [2.855, 1.613, 11.196], [9.324, 9.931, 8.265], [9.364, 2.686, 11.647], [3.969, 6.852, 8.769], [2.619, 8.9, 7.381], [6.53, 4.688, 8.087], [2.079, 8.488, 9.782], [5.736, 2.752, 11.52], [3.077, 2.262, 8.214], [6.088, 8.315, 7.033], [6.265, 6.781, 6.543], [9.859, 5.717, 9.815], [1.294, 9.465, 14.864], [3.602, 1.123, 5.556], [2.943, 1.529, 9.607], [8.343, 5.433, 6.243], [1.749, 6.509, 7.744], [5.944, 4.202, 12.145], [10.441, 4.157, 9.793], [5.746, 3.326, 8.464], [9.266, 0.905, 8.939], [5.078, 7.553, 9.753], [5.972, 8.356, 8.666], [3.092, 10.142, 5.053], [4.138, 3.494, 8.314], [2.371, 1.545, 17.438], [0.374, 8.238, 21.702], [0.422, 9.989, 23.656], [4.02, 9.944, 19.921], [1.788, 9.987, 22.182], [1.643, 8.139, 17.941], [2.34, 8.245, 12.457], [7.037, 2.98, 22.2], [0.737, 4.786, 19.419], [5.626, 1.235, 21.712], [7.901, 1.675, 16.195], [4.304, 2.562, 19.881], [9.629, 4.732, 23.292], [0.472, 6.545, 10.606], [8.481, 9.985, 23.722], [7.962, 4.896, 19.281], [7.301, 7.939, 15.736], [8.148, 4.73, 21.913], [8.935, 10.591, 15.416], [7.037, 6.482, 22.2], [3.224, 9.985, 23.716], [8.483, 6.485, 23.722], [1.788, 2.986, 22.179], [5.296, 8.747, 14.086], [5.246, 8.408, 19.71], [2.901, 4.631, 18.643], [1.045, 6.362, 14.67], [7.04, 9.982, 22.196], [9.342, 8.984, 18.705], [6.779, 9.998, 20.1], [5.667, 2.981, 23.672], [5.622, 4.73, 21.714], [1.787, 6.487, 22.182], [2.903, 8.238, 21.898], [3.207, 7.408, 15.299], [8.152, 8.232, 21.908], [9.627, 8.234, 23.292], [4.548, 4.723, 19.782], [9.622, 2.618, 15.543], [5.623, 8.226, 21.713], [8.482, 2.98, 23.725], [9.629, 1.234, 23.291], [5.668, 6.479, 23.672], [0.483, 8.152, 19.528], [0.372, 4.736, 21.7], [6.11, 1.335, 19.532], [9.721, 6.293, 19.249], [7.778, 1.403, 18.138], [0.424, 2.987, 23.657], [4.45, 1.041, 16.125], [5.89, 4.532, 18.271], [4.37, 4.735, 23.294], [5.666, 9.983, 23.663], [2.405, 3.5, 17.067], [7.055, 6.46, 20.095], [2.906, 1.235, 21.896], [7.015, 3.09, 20.13], [4.37, 8.234, 23.294], [1.577, 6.49, 20.152], [5.145, 5.677, 15.957], [8.235, 7.66, 17.614], [2.901, 4.739, 21.898], [0.423, 6.485, 23.658], [2.992, 1.082, 19.391], [0.376, 1.24, 21.7], [4.372, 1.234, 23.292], [1.317, 10.166, 19.959], [4.344, 6.665, 19.822], [8.154, 1.233, 21.905], [5.292, 7.784, 15.991], [3.225, 2.986, 23.708], [3.225, 6.488, 23.713], [9.257, 7.78, 12.578], [7.636, 9.267, 13.916], [4.493, 3.194, 16.498], [4.524, 6.134, 13.142], [8.042, 5.662, 17.416], [7.077, 6.433, 12.892], [2.295, 3.864, 15.144], [2.992, 5.523, 14.309], [1.191, 7.903, 16.084], [5.696, 6.413, 10.687], [9.873, 1.291, 19.575], [6.258, 0.892, 15.369], [0.782, 6.718, 12.572], [4.105, 9.53, 16.199], [8.503, 5.826, 10.732], [4.868, 0.911, 18.067], [3.354, 9.365, 14.209], [9.784, 7.384, 16.339], [2.079, 5.294, 12.577], [9.532, 4.987, 15.619], [9.539, 3.6, 19.418], [0.245, 1.039, 14.35]]}, "run_times": ["melt and quench of 2 cells with the learned potential PET-MAD, 64 runs (166 atoms): 2,901 to 5,282 s each on 4 vCPUs (AMD EPYC, Intel Xeon).", "r²SCAN relaxation, 128 runs (166 atoms): 140 to 1,942 s each on 16 vCPUs (AMD EPYC, Intel Xeon).", "HSE06 single point, 4 runs (166 atoms): 425 to 568 s each on 16 vCPUs (AMD EPYC)."]}